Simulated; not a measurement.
{"formula": "Mg2Ge", "space_group": "Fm-3m", "property": "relaxed structure and ground state", "method": {"name": "PBE0", "program": "dft", "in_general": "The crystal is relaxed with density functional theory in a plane-wave PAW code, using PBE0, a hybrid functional with a quarter of exact exchange, with spin. DFT starts from a learned potential's guess (PET-MAD or PET-OMat) where that lies near the starting structure, and from the starting structure too where the guess goes far. A few collinear magnetic orders are tried wherever a moment survives, and the relaxation keeps the starting symmetry unless such an order lowers it. All this is at 0 K, for perfectly ordered crystals, without zero-point energy, spin–orbit coupling, a Hubbard U or long-range dispersion forces. Here r²SCAN relaxes each crystal first and searches its magnetic orders. PBE0 then relaxes it again on a coarser k-mesh, and its energy is corrected to the usual mesh by the change that r²SCAN shows between the two. In HSE06, where we tested it, that leaves an error of about 2 meV per atom in an insulator, and up to 20 in a metal. Where both functionals give a crystal no moments and a gap of over 0.15 eV, and r²SCAN shows that the coarser mesh displaces its structure, that is corrected in the same way.", "caveats": ["PBE0 is meant for wide gaps. In our tests, those that it put under 5 eV were 0.5 eV too wide on average, though ZnO's and AgCl's were a little too narrow."]}, "structure": {"cell": {"a": 6.377}, "sites": [["Mg", "8c", 0.25, 0.25, 0.25], ["Ge", "4a", 0, 0, 0]], "relaxed_in": "PBE0", "starting_structure": "a measured one from the Crystallography Open Database", "before_relaxation": {"space_group": "Fm-3m", "cell": {"a": 6.378}, "sites": [["Mg", "8c", 0.25, 0.25, 0.25], ["Ge", "4a", 0, 0, 0]]}}, "values": {"volume_Å3_per_atom": 21.61, "density_g_per_cm3": 3.1, "formation_energy_eV_per_atom": -0.33, "band_gap_eV": 1.11, "least_direct_gap_eV": 2.3, "magnetic_order": "none"}, "measured": ["Measured at an unlisted temperature: a = 6.378 Å (Wyckoff, Crystal Structures, volume 1, 1963; COD 9009014). That cell is probably in the old kX units, and so may be 0.2% too short. The relaxed volume is 0.1% smaller."], "notes_on_the_results": {"notes": ["Relaxed Mg₂Ge: space group Fm-3m, 3 atoms in the primitive cell, 21.61 Å³ per atom, 3.10 g/cm³", "Neighbours: Mg has 4 Ge at 2.76 Å and 6 Mg at 3.19 Å. Ge has 8 Mg at 2.76 Å [cube].", "Formation energy: −0.330 eV per atom, from hcp Mg (space group P6_3/mmc) and Ge (space group Fd-3m).", "Magnetism: no moments.", "r²SCAN had relaxed the crystal to 21.51 Å³ per atom.", "Band gap (PBE0): 1.11 eV, indirect, from Γ to X. The least direct gap is 2.30 eV, at Γ. On this structure r²SCAN's gap is 0.44 eV, and its least direct gap is 1.64 eV. PBE0 is meant for wide gaps. In our tests, those that it put under 5 eV were 0.5 eV too wide on average, though ZnO's and AgCl's were a little too narrow."]}, "run_times": {"this_calculation": ["The learned potential PET-MAD, first guess at the structure, which DFT may not use (3 atoms): 15 s on 4 vCPUs (AMD EPYC).", "r²SCAN single point, 4 runs (3 atoms): from 1 s (5×5×5 k-mesh) to 5 s (8×8×8 k-mesh) on 4 vCPUs (Intel Xeon), summing to 10 s.", "r²SCAN relaxation (3 atoms, 7×7×7 k-mesh, 2 steps): 7 s on 4 vCPUs (Intel Xeon).", "PBE0 relaxation (3 atoms, 5×5×5 k-mesh, 3 steps): 11 s on 16 vCPUs (Intel Xeon).", "r²SCAN single point with band energies, 4 runs (3 atoms, 7×7×7 k-mesh): from 1 s (bands at 12 k-points) to 2 s (bands at 11 k-points) on 4 vCPUs (Intel Xeon), summing to 6 s.", "PBE0 single point (3 atoms, 6×6×6 k-mesh): 4 s on 16 vCPUs (Intel Xeon).", "PBE0 single point with band energies (3 atoms, 6×6×6 k-mesh, bands at 1 k-point): 6 s on 16 vCPUs (Intel Xeon).", "Together these used 8.1 vCPU-minutes."]}}